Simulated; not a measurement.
{"formula": "BaSn(IO3)6", "space_group": "R3", "property": "Mössbauer parameters", "of": {"nucleus": "119Sn"}, "method": {"name": "r²SCAN", "program": "dft", "known_error": "In our tests its isomer shifts missed 27 measured ones by 0.12 mm/s on average, and its splittings were typically a quarter off, and too large for tin(II)."}, "notes": ["The parameters are for atoms at rest. Velocities are for the γ ray of 23.87 keV. The splitting has the sign of eQVzz, for the excited level's tabulated quadrupole moment Q of −132 mb (Stone, IAEA, INDC(NDS)-0833, 2021).", "The isomer shift is against CaSnO₃ or SnO₂, from the density at the nucleus by a straight line that is fitted to the measured shifts of 27 sites. How well it ranks similar crystals hasn't been tested.", "Spin–orbit coupling is left out, which can move the gradients at and beside Sn and I. In our tests it moved some heavy elements' by next to nothing, and Bi's in Bi₂Se₃ by over half.", "The remaining notes are on the crystal's structure and ground state.", "The gap in r²SCAN is typically 20 to 30% too narrow, by our tests."], "structure": {"cell": {"a": 11.388, "c": 11.237}, "sites": [["Ba", "3a", 0, 0, -0.0122], ["Sn", "3a", 0, 0, 0.3401], ["I", "9b", 0.0132, 0.6107, 0.1088], ["I", "9b", 0.0665, 0.3507, 0.8843], ["O", "9b", 0.0506, 0.4788, 0.6884], ["O", "9b", 0.0655, 0.5183, 0.446], ["O", "9b", 0.09, 0.1676, 0.4449], ["O", "9b", 0.1378, 0.7605, 0.3], ["O", "9b", 0.1573, 0.0618, 0.2179], ["O", "9b", 0.1944, 0.7833, 0.546]], "relaxed_in": "r²SCAN", "starting_structure": "a guess, made by putting other elements into another crystal's structure, and relaxing or resizing it with learned potentials"}, "values": {"sites": {"Sn": {"isomer_shift_mm_per_s": 0.0, "quadrupole_splitting_mm_per_s": 0.02, "Vzz_1e21_V_per_m2": -0.25, "asymmetry": 0, "Vzz_axis": "along c"}}}, "ground_state": {"method": "r²SCAN", "program": "dft", "energy_above_hull_meV_per_atom": 0, "magnetic_order": "none"}, "notes_on_the_results": {"notes": ["By Löwdin's projections, Sn's valence shell holds 0.80 s and 1.46 p electrons, of which the p orbital along the axis of Vzz holds 0.47 electrons, and the two across it 0.49 each on average. These counts move charge from anions to cations, so they compare only between sites with like neighbours, and to about 0.03 electron. In our tests an imbalance of under 0.2 electron followed the gradient poorly. In a few test crystals an s electron was worth about +3.6 mm/s of shift, and a p electron −0.4."]}, "run_times": {"this_property": ["r²SCAN single point with electric field gradients (26 atoms, 100 k-points): 28 s on 16 vCPUs (Intel Xeon).", "r²SCAN single point (26 atoms, 100 k-points): 31 s on 16 vCPUs (Intel Xeon).", "Together these used 16 vCPU-minutes."]}}